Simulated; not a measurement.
{"formula": "Y4Ga12Sn", "space_group": "Im-3m", "property": "orbital make-up of the electronic states", "method": {"name": "r²SCAN, with Löwdin's projections of the states", "program": "our DFT code", "known_error": "In our tests on 61 crystals, our DFT code and VASP agreed within 0.05 eV on a centre and 1 point on a share nine times in ten, but another choice of orbitals often changes a share by 10 to 60% of itself, and typically moves a centre by 0.1 eV, or by 0.3 for an early metal's d and 0.7 for a metal's p."}, "notes": ["Our DFT code projects the states on free atoms' orbitals, made orthogonal by Löwdin's method, and our own script averages over energy, so counts and shares are approximate.", "A shell's centre is the mean energy of the middle 80% of its filled states, over all its element's atoms, and its marks are the means around their 10% and 90% points. Its count includes its share of the bonds, so a formally empty shell has one too.", "Energies are from the Fermi level, and states are counted down to −17 eV. A shell may have gaps between its marks, so its centre is a mean and needn't be a level. Weight in a distant band can pull a mark far out, and the centre too.", "Densities of states are of both spins, and are converged to about 5%, except beside narrow peaks and in dips. Those at the Fermi level are averaged over about 0.1 eV, so beside a steep edge they take in its tail.", "The rest of the states lies in shells that aren't named, such as most elements' outer s, or in no orbital, as between the atoms. Most metals' empty p shells aren't projected on, so their neighbours' counts and shares take in part of that weight.", "The d shell of Y is wide enough to take in part of the neighbours' states, so its weight in the filled states and at the Fermi level can be too high.", "These states are calculated without spin–orbit coupling, which would split Sn 5p.", "The remaining notes are on the crystal's structure and ground state.", "r²SCAN puts grey tin, the reference for Sn, about 0.1 eV per atom too far below white tin, the metal (against the real difference in Mehl et al., arXiv:2010.07168). So a metal's formation energy can be about 0.1 eV too high for each Sn atom, as our fit to measured intermetallics also finds, with a wide scatter. That changes its energy above the hull only where elemental Sn is a competing phase."], "structure": {"cell": {"a": 8.772}, "sites": [["Y", "8c", 0.25, 0.25, 0.25], ["Ga", "12d", 0.25, 0, 0.5], ["Ga", "12e", 0.3224, 0, 0], ["Sn", "2a", 0, 0, 0]], "relaxed_in": "r²SCAN", "starting_structure": "a calculated one from the Alexandria database"}, "values": {"filled_shells": {"Y 4d": {"electrons_per_atom": 2.2, "centre_eV": -2.65, "lower_mark_eV": -7.1, "upper_mark_eV": -0.4}, "Ga 4s": {"electrons_per_atom": 1.1, "centre_eV": -6.31, "lower_mark_eV": -10.2, "upper_mark_eV": -1.6}, "Ga 4p": {"electrons_per_atom": 2.1, "centre_eV": -3.66, "lower_mark_eV": -8.7, "upper_mark_eV": -0.9}, "Sn 5s": {"electrons_per_atom": 1.3, "centre_eV": -7.62, "lower_mark_eV": -10.2, "upper_mark_eV": -1.8}, "Sn 5p": {"electrons_per_atom": 2.5, "centre_eV": -4.06, "lower_mark_eV": -7.3, "upper_mark_eV": -1.5}}, "states_at_the_fermi_level_per_eV_per_atom": 0.44, "mean_states_per_eV_per_atom_in_ranges_from_the_fermi_level": {"−1.5 to 0 eV": 0.38, "−0.3 to 0 eV": 0.43, "0 to 0.3 eV": 0.41, "0 to 1.5 eV": 0.39}, "shares_at_the_fermi_level_percent": {"Ga 4p": 45, "Y 4d": 36, "Ga 4s": 12, "Sn 5s": 2, "Sn 5p": 1, "the rest": 4}, "states_at_the_fermi_level_per_eV_per_atom_of_its_element": {"Y 4d": 0.69, "Ga 4s": 0.075, "Ga 4p": 0.28, "Sn 5s": 0.17, "Sn 5p": 0.09}}, "ground_state": {"method": "r²SCAN", "program": "our DFT code", "energy_above_hull_meV_per_atom": 71, "magnetic_order": "none"}, "notes_on_the_results": {"notes": ["Within 1.5 eV of the Fermi level the density of states, per eV and atom and averaged over about 0.1 eV, is highest (0.54) at the lower end of that range. Within 1.5 eV of the Fermi level it is lowest (0.26) at −0.90 eV."]}, "run_times": {"this_property": ["Our DFT code, r²SCAN single point with density of states (17 atoms, 6×6×6 k-mesh, 11×11×11 k-mesh for the density of states): 44 s on 16 vCPUs (Intel Xeon)."]}}